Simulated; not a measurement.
{"formula": "MgRuIr2Ga4", "space_group": "R-3m", "property": "orbital make-up of the electronic states", "method": {"name": "r²SCAN, with Löwdin's projections of the states", "program": "our DFT code", "known_error": "In our tests on 61 crystals, our DFT code and VASP agreed within 0.05 eV on a centre and 1 point on a share nine times in ten, but another choice of orbitals often changes a share by 10 to 60% of itself, and typically moves a centre by 0.1 eV, or by 0.3 for an early metal's d and 0.7 for a metal's p."}, "notes": ["Our DFT code projects the states on free atoms' orbitals, made orthogonal by Löwdin's method, and our own script averages over energy, so counts and shares are approximate.", "A shell's centre is the mean energy of the middle 80% of its filled states, over all its element's atoms, and its marks are the means around their 10% and 90% points. Its count includes its share of the bonds, so a formally empty shell has one too.", "Energies are from the Fermi level, and states are counted down to −12 eV, or −17 for Ga 4s and Ga 4p. A shell may have gaps between its marks, so its centre is a mean and needn't be a level. Weight in a distant band can pull a mark far out, and the centre too.", "Densities of states are of both spins, and are converged to about 5%, except beside narrow peaks and in dips. Those at the Fermi level are averaged over about 0.1 eV, so beside a steep edge they take in its tail.", "The rest of the states lies in shells that aren't named, such as most elements' outer s, or in no orbital, as between the atoms. Most metals' empty p shells aren't projected on, so their neighbours' counts and shares take in part of that weight.", "These states are calculated without spin–orbit coupling, which would split Ir 5d."], "structure": {"cell": {"a": 4.296, "c": 21.36}, "sites": [["Mg", "3a", 0, 0, 0], ["Ru", "3b", 0, 0, 0.5], ["Ir", "6c", 0, 0, 0.2536], ["Ga", "6c", 0, 0, 0.1305], ["Ga", "6c", 0, 0, 0.3795]], "relaxed_in": "r²SCAN", "starting_structure": "a calculated one from the Alexandria database"}, "values": {"filled_shells": {"Ru 4d": {"electrons_per_atom": 7.6, "centre_eV": -2.28, "lower_mark_eV": -5.4, "upper_mark_eV": -0.6}, "Ir 5d": {"electrons_per_atom": 8.2, "centre_eV": -2.95, "lower_mark_eV": -5.5, "upper_mark_eV": -1.1}, "Ga 4s": {"electrons_per_atom": 1.1, "centre_eV": -7.75, "lower_mark_eV": -10.3, "upper_mark_eV": -3.8}, "Ga 4p": {"electrons_per_atom": 2.3, "centre_eV": -4.44, "lower_mark_eV": -8.7, "upper_mark_eV": -1.2}}, "states_at_the_fermi_level_per_eV_per_atom": 0.26, "mean_states_per_eV_per_atom_in_ranges_from_the_fermi_level": {"−1.5 to 0 eV": 0.61, "−0.3 to 0 eV": 0.35, "0 to 0.3 eV": 0.25, "0 to 1.5 eV": 0.28}, "shares_at_the_fermi_level_percent": {"Ir 5d": 27, "Ru 4d": 26, "Ga 4p": 25, "Ga 4s": 10, "the rest": 11}, "states_at_the_fermi_level_per_eV_per_atom_of_its_element": {"Ru 4d": 0.55, "Ir 5d": 0.29, "Ga 4s": 0.053, "Ga 4p": 0.13}}, "ground_state": {"method": "r²SCAN", "program": "our DFT code", "energy_above_hull_meV_per_atom": 105, "magnetic_order": "none"}, "notes_on_the_results": {"notes": ["Within 1.5 eV of the Fermi level the density of states, per eV and atom and averaged over about 0.1 eV, is highest (1.01) at −1.45 eV. Within 1.5 eV of the Fermi level it is lowest (0.12) at +1.00 eV."]}, "run_times": {"this_property": ["Our DFT code, r²SCAN single point with density of states (8 atoms, 10×10×10 k-mesh, 18×18×18 k-mesh for the density of states): 48 s on 16 vCPUs (Intel Xeon)."]}}